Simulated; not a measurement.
{"formula": "Lu6Fe23", "space_group": "Fm-3m", "property": "electric field gradients and quadrupole couplings", "method": {"name": "r²SCAN", "program": "dft", "known_error": "In our tests on 74 crystals, none a known magnet or with a U, 83 quadrupole couplings lay typically 10% from the measured ones, but small ones can be far off, and in four salts with nearly degenerate d orbitals Fe's Mössbauer splittings were mostly 1.6 to 3 times too large."}, "notes": ["The gradients are for atoms at rest. Vzz is the tensor's principal value of largest size. A coupling is the size of eQVzz/h, for the isotope's tabulated quadrupole moment Q (Stone, IAEA, INDC(NDS)-0833, 2021). A site's number counts its element's sites in the structure's order.", "Spin–orbit coupling is left out, which can move the gradients at and beside Lu. In our tests it moved some heavy elements' by next to nothing, and Bi's in Bi₂Se₃ by over half.", "The gradients are those of the magnetic state, whose order, uneven filling of the orbitals or slight distortion can give a site a gradient or an asymmetry that the structure's symmetry forbids. Where it makes a site's atoms differ, the largest is given. An NQR line leaves out the hyperfine field of that order, which would split it.", "The remaining notes are on the crystal's structure and ground state.", "r²SCAN can give a metal moments that are too large, or that the real one lacks, and can choose the wrong order."], "caution": "Some of these results are doubtful; see the notes after them.", "structure": {"cell": {"a": 11.934}, "sites": [["Lu", "24e", 0.2914, 0, 0], ["Fe", "4a", 0, 0, 0], ["Fe", "24d", 0, 0.25, 0.25], ["Fe", "32f", 0.1217, 0.1217, 0.1217], ["Fe", "32f", 0.3252, 0.3252, 0.3252]], "relaxed_in": "r²SCAN", "starting_structure": "a calculated one from the Materials Project"}, "values": {"sites": {"Lu": {"Vzz_1e21_V_per_m2": 15.9, "asymmetry": 0.0, "Vzz_axis": "along ⟨100⟩", "isotope": "175Lu", "quadrupole_coupling_size_MHz": 1340, "highest_NQR_line_MHz": 287}, "Fe1": {"Vzz_1e21_V_per_m2": 0.0}, "Fe2": {"Vzz_1e21_V_per_m2": -4.74, "asymmetry": 0.58}, "Fe3": {"Vzz_1e21_V_per_m2": -1.82, "asymmetry": 0.0}, "Fe4": {"Vzz_1e21_V_per_m2": 4.91, "asymmetry": 0.0}}}, "ground_state": {"method": "r²SCAN", "program": "dft", "energy_above_hull_meV_per_atom": 0, "magnetic_order": "ferromagnetic"}, "notes_on_the_results": {"notes": ["Among the atoms of Lu, Vzz lies along 3 different directions.", "At Fe2, Fe3 and Fe4, a coarser mesh of k-points may change the gradient by up to a quarter, or by 0.04 × 10²¹ V/m² where it is small."]}, "run_times": {"this_property": ["r²SCAN single point with electric field gradients, 2 runs (29 atoms, spin-polarised): 34 s (5×5×5 k-mesh) and 2.8 min (6×6×6 k-mesh) on 16 vCPUs."]}}